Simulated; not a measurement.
{"formula": "BiInTeS2", "space_group": "P2_1/m", "property": "point defect", "of": {"defect": "N on Te's site"}, "method": {"name": "r²SCAN+rVV10 supercell at one k-point, searched from several starting structures in PBEsol, corrected for its size, and set against HSE06's band edges", "program": "VASP 6.6.1, with our DFT code for the band edges and the permittivity, and pydefect 0.10.1 for the correction", "known_error": "Twenty-four acceptors' levels were 0.26 eV from measured ones on average, and mostly too deep; formation energies were 0.5 eV off for Schottky and Frenkel pairs, nearly all in halides, and a like calculation of neutral oxygen vacancies was 0.8 eV off."}, "notes": ["Charges from +1 to −1 were calculated, in a supercell of 50 atoms whose images lie 11.0 Å apart. There, at one mean-value k-point, away from Γ, VASP relaxed nine defect structures with PBEsol, and then, with r²SCAN+rVV10, the best at each charge that the defect held. A relaxation stops, often at its first step in the second functional, once it is predicted to gain under 4 meV more in the first or 8 meV in the second, and that gain is counted. One that runs out of steps may have up to 50 meV left. The size correction (after Kumagai and Oba) uses a static permittivity of 20 to 109 by axis.", "Only the nearest neighbours are listed, so longer bonds may be left out.", "The remaining notes are on the crystal's structure and ground state.", "With spin–orbit coupling a gap in r²SCAN+rVV10 is usually too narrow, so it needn't be nearer the real one than the gap without."], "caution": "Some of these results are doubtful; see the notes after them.", "structure": {"cell": {"a": 6.748, "b": 5.321, "c": 7.947, "beta": 96.66}, "sites": [["Bi", "2e", 0.2416, 0.25, 0.4084], ["In", "2e", 0.1172, 0.25, 0.8619], ["Te", "2e", 0.4946, 0.25, 0.7628], ["S", "2e", 0.9015, 0.25, 0.5711], ["S", "2e", 0.9453, 0.25, 0.1215]], "relaxed_in": "r²SCAN+rVV10", "starting_structure": "a calculated one from the Alexandria database"}, "values": {"host_band_gap_eV": 1.61, "stable_charges": [1, -1], "transition_levels": [{"charges": "+1/-1", "above_valence_band_eV": 0.44, "below_conduction_band_eV": 1.17}], "formation_energy_with_fermi_level_at_valence_band_top_eV": {"+1": 2.98, "-1": 3.87}, "formation_energy_with_fermi_level_in_mid_gap_eV": 3.07, "growth_for_these_energies": {"favours_the_defect": "most", "chemical_potentials_from_elements_at_0_K_eV": {"N": -1.03, "Te": -0.43}, "in_equilibrium_with": ["the phases into which the crystal would decompose, in its place", "N₂ gas at 1000 K and 1 bar", "solid In₂S₃ from the Materials Project", "solid Bi₂Te₂S from the Materials Project", "solid Bi₄Te₃ from the Materials Project", "solid BiInS₃ (structure by analogy)"]}}, "ground_state": {"method": "r²SCAN+rVV10", "program": "our DFT code", "energy_above_hull_meV_per_atom": 110, "magnetic_order": "none"}, "notes_on_the_results": {"notes": ["Aligned by the mean electrostatic potential, HSE06's valence-band top lies 0.21 eV below r²SCAN+rVV10's, and its conduction-band bottom 0.12 eV above r²SCAN+rVV10's, whose gap is 1.28 eV with the supercell's settings. These values leave out spin–orbit coupling, which narrows the ground state's gap by 0.12 eV. Unless it is said below, a deep level stays put while those edges move, so its depth changes by that edge's shift.", "The level (+1/−1) takes more than one electron at once (negative U), and there the charge 0 lies 0.40 eV higher with its hole self-trapped (and its self-interaction taken out).", "At a charge of −1, it has 1 In at 2.12 Å, 2 Bi at 2.19 to 2.24 Å and 1 S at 3.45 Å, where Te had 1 In at 2.75 Å, 1 Bi at 3.12 Å and 1 S at 3.29 Å, and lies 1.0 Å off the site, and one Bi atom has moved 1.4 Å towards the defect's site. At a charge of +1, it has 1 In at 2.12 Å and 2 Bi at 2.19 to 2.26 Å, where Te had 1 In at 2.75 Å, 1 Bi at 3.12 Å and 1 S at 3.29 Å (of which 1 S is now 3.52 Å away), and lies 0.9 Å off the site, and one Bi atom has moved 1.3 Å towards the defect's site, and two S have formed a bond of 2.08 Å.", "These energies put the crystal 110 meV per atom above its competing phases of other formulas, so it is taken as level with them, which narrows the chemical potentials' range or fixes them.", "At a charge of +1 at least one starting structure didn't settle, or rearranged the whole cell, and is left out.", "These further numbers aren't settled. The distortion that traps the hole costs 0.56 eV, so that its light would peak at 1.00 eV.", "With the Fermi level at the valence-band top, the formation energy is 3.83 eV at a charge of 0. By these runs that charge is never stable.", "N₂ is taken as no richer than at 1000 K and 1 bar, and all else is at 0 K. No growth is in equilibrium with so unstable a crystal. Its own atoms' chemical potentials are on average 0.11 eV higher than those that are used, and one element's may be many times that, which would shift the formation energies, but not the levels.", "The remaining notes are on the crystal's structure and ground state.", "Spin–orbit coupling narrows the gap in r²SCAN+rVV10 little, if at all. In our tests on such compounds of Pb, Bi or Po, that gap was typically 20 to 30% narrower than HSE06's, which may itself be too wide."]}, "run_times": {"this_property": ["Our DFT code, r²SCAN single point, 2 runs (10 atoms): 6 s (36 k-points) and 17 s (150 k-points) on 4 vCPUs (AMD EPYC).", "Our DFT code, r²SCAN single point with band energies (10 atoms, 36 k-points, bands at 97 k-points): 9 s on 16 vCPUs (AMD EPYC).", "Our DFT code, r²SCAN single point with band energies, 4 runs (10 atoms): from 9 s (36 k-points, bands at 10 k-points) to 22 s (36 k-points, bands at 67 k-points) on 4 vCPUs, summing to 55 s.", "Our DFT code, HSE06 single point with band energies (10 atoms, 75 k-points, bands at 9 k-points): 6.4 min on 16 vCPUs (AMD EPYC).", "Our DFT code, r²SCAN DFPT Γ-point phonons, permittivity and Born charges with their ground state (10 atoms, 60 k-points, 280-point k-mesh for the density and further k-points of its own for the field's response): 98 s on 16 vCPUs (AMD EPYC).", "Our DFT code, r²SCAN DFPT Γ-point phonons with their ground state (10 atoms, 210 k-points): 56 s on 16 vCPUs (AMD EPYC).", "pydefect, finite-size charge corrections, 11 runs: 2 to 5 s each on 4 vCPUs (AMD EPYC), summing to 32 s.", "Its runs, timed or not, include those on the perfect crystal, and any on an element, but not those behind its hull of competing phases."]}}